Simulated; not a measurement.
{"material": "amorphous SiO₂/largely crystalline HfO₂ with an oxide layer of 50% Ca and 50% Po", "family": "dipole layers between amorphous silica and largely crystalline hafnia", "design": {"dopant": "Ca", "codopant": "Po", "share": 50}, "added_cations_1e14_per_cm2": {"Ca": 3.63, "Po": 3.63}, "method": "Learned potentials made this structure. NEP89 quenched the two films, and PET-MAD relaxed them, and then, with every mass set to 25 u, melted the middle of the stack at 5000 K, held it at 3200 K for 4.5 ps, cooled it to 1400 K in 9 ps and then to 100 K, and relaxed it. r²SCAN at 500 eV (PAW, Γ point, dipole correction) then relaxed it for up to 12 steps, towards 0.12 eV/Å. Atoms tagged 0 stayed where the potentials put them, and those tagged 2 moved as one body. The undoped stacks' and crystalline oxides' values were calculated beforehand in the DFT code, with the same PAW files. A threshold shift is the vacuum step of a blank, which is the same stack with a layer of HfO₂, less this stack's.", "check_against_measurements": "This method missed its check: for six elements, differences between mean shifts were 0.32 V off, where 0.25 was allowed and predicting no change gives 0.44. That supports a large change's direction, and not its size. The other quantities are unchecked. No measured shift was compared for Ca. No measured shift was compared for Po.", "limits": "There is no silicon channel, gate metal or fixed charge, and the layer was put at the interface by hand. The potentials have no explicit long-range electrostatics. PET-MAD's energies favour large dipoles more than r²SCAN's do, so it probably exaggerates differences between layers. The slab's free faces can set its gap. The melt's height is fixed by an assumed volume for each oxide, which the added thickness mostly repeats.", "note": "This is one small glass. Its step scatters from glass to glass by 0.6 to 1.2 V, depending on the layer, so only the mean of many is a prediction. A state's shares are as the DFT code divides it among the atoms, and another division would give other shares.", "zero_of_the_shifts": "The blank only adds HfO₂ to HfO₂, which should shift nothing, yet its vacuum step lies 0.26 ± 0.05 V from that of the stack with no layer, for an unknown cause. So the zero of these shifts is unsure by about that much, and those from the blank were mostly more negative than the measured ones.", "threshold_shift_of_all_cells_V": {"mean": -0.968, "standard_error": 0.074, "cells": 127, "mean_from_the_stack_with_no_layer": -0.707}, "r2SCAN": {"vacuum_step_hafnia_less_silica_eV": 0.508, "slab_gap_eV": 1.746, "highest_filled_state_shares": {"O": 0.95, "Si": 0.0, "Hf": 0.04, "Po": 0.0, "Ca": 0.0}, "lowest_empty_state_shares": {"O": 0.47, "Si": 0.03, "Hf": 0.01, "Po": 0.48, "Ca": 0.0}, "threshold_shift_V": -1.476, "largest_force_left_eV_per_angstrom": 0.096, "dopants": {"Ca": {"effective_coordination_number": 5.19, "oxygen_bond_angstrom": 2.348, "share_of_its_oxygens_on_Si": 0.42, "share_of_its_oxygens_on_Hf": 0.79}, "Po": {"effective_coordination_number": 3.76, "oxygen_bond_angstrom": 2.085, "share_of_its_oxygens_on_Si": 0.57, "share_of_its_oxygens_on_Hf": 0.36}}, "Si_O_Si_bridges": 38, "oxygens_on_one_Si": 20, "O_O_bonds": 0}, "structure_from_the_learned_potentials": {"cell_angstrom": [10.5, 10.5, 29.0], "elements": "O O O Si O O Si O O Si Si Si O O Si Si O Si O Si O Si Si Si O O Si O Si O O O Si Si O O Si O O Si O O Si O O O O O O O O O O Si O Si Si O O Si O O O O O O O O Si O O O O Hf Hf O O O O O O O O Hf Hf O O Hf O O O Hf O O O O Hf Hf O O O O Hf O Hf O O O Hf O Hf Hf O O O O O Hf Hf Hf O O O Hf Hf O O Hf O Hf O O O Hf O Hf O O O O Hf O Hf O O O Po Po Ca O O O O Ca O Ca O Po O Po O O Ca O", "tags": "01101111001111000100001000001101110101111011110100001100111001111000101021211221222121121211111111222211122221221211122112212211122222112112221111111111111111111111", "positions_angstrom": [[9.99, 1.163, 5.262], [7.636, 4.334, 12.699], [10.045, 4.98, 11.729], [6.334, 0.602, 7.051], [10.359, 8.353, 9.218], [2.241, 7.353, 15.297], [8.764, 3.945, 11.596], [1.106, 8.852, 11.456], [8.33, 4.993, 7.754], [7.31, 4.896, 9.018], [10.481, 1.628, 9.137], [3.587, 7.662, 9.174], [6.006, 3.037, 14.326], [0.901, 2.713, 9.939], [10.016, 8.405, 7.642], [2.273, 7.023, 6.872], [2.165, 5.665, 5.974], [6.225, 1.695, 15.206], [5.89, 4.426, 8.338], [10.462, 2.546, 6.051], [2.137, 4.033, 8.043], [7.879, 7.685, 5.828], [4.888, 2.296, 10.819], [8.198, 4.75, 6.137], [9.816, 9.944, 7.141], [5.176, 10.099, 6.499], [4.969, 8.501, 6.721], [7.59, 0.715, 6.033], [4.674, 1.929, 17.953], [7.687, 10.034, 10.891], [8.616, 7.689, 7.266], [5.251, 3.537, 11.784], [1.138, 4.825, 12.05], [1.034, 6.561, 14.582], [2.608, 6.528, 8.397], [7.09, 6.322, 9.805], [9.007, 10.452, 5.816], [1.615, 6.06, 13.057], [3.652, 2.819, 9.859], [7.495, 0.73, 9.813], [4.307, 6.099, 17.259], [3.49, 7.952, 6.277], [8.579, 8.212, 16.66], [7.782, 1.712, 15.652], [8.917, 1.433, 9.49], [7.592, 7.827, 15.449], [8.546, 9.016, 5.065], [9.312, 2.465, 11.913], [6.987, 0.029, 8.416], [0.841, 7.789, 6.921], [8.214, 6.169, 5.294], [1.482, 3.083, 5.69], [4.28, 7.28, 10.587], [6.057, 4.085, 13.083], [6.249, 7.796, 5.983], [5.566, 3.624, 6.939], [2.228, 3.603, 9.606], [0.467, 5.24, 15.365], [0.786, 0.258, 9.479], [2.477, 4.132, 6.458], [10.492, 2.224, 7.633], [5.427, 9.321, 16.607], [6.293, 1.801, 10.139], [2.576, 8.932, 9.301], [3.046, 2.162, 17.857], [5.664, 2.043, 7.251], [4.088, 3.887, 6.311], [4.992, 8.235, 8.31], [1.076, 9.226, 9.894], [6.736, 4.058, 5.89], [2.056, 4.838, 10.692], [9.41, 3.754, 5.707], [3.478, 0.464, 21.922], [6.112, 9.572, 18.468], [2.065, 5.721, 22.407], [0.085, 0.022, 13.154], [0.24, 0.522, 18.792], [8.686, 2.222, 23.886], [8.688, 9.218, 23.887], [3.978, 9.21, 13.327], [0.95, 0.471, 22.121], [6.201, 3.972, 22.122], [0.628, 9.222, 23.933], [3.386, 4.368, 17.527], [9.982, 0.47, 23.514], [1.486, 4.543, 18.002], [4.4, 0.991, 11.632], [2.066, 9.221, 22.407], [1.504, 3.495, 12.881], [8.687, 5.722, 23.889], [1.7, 2.374, 20.216], [0.688, 4.131, 19.809], [7.61, 8.023, 18.006], [7.39, 9.234, 20.278], [7.286, 5.86, 20.304], [5.303, 1.67, 16.51], [2.977, 7.513, 19.805], [0.538, 8.946, 17.926], [8.729, 7.465, 21.929], [3.436, 9.218, 23.88], [8.73, 0.466, 21.93], [0.627, 2.222, 23.934], [9.931, 5.166, 17.246], [5.906, 0.43, 14.29], [1.803, 2.925, 14.707], [6.202, 0.473, 22.121], [3.476, 3.968, 21.923], [0.948, 3.971, 22.119], [4.729, 7.471, 23.508], [9.786, 3.396, 18.484], [7.318, 9.222, 22.414], [2.064, 2.222, 22.406], [7.656, 0.364, 18.229], [5.875, 2.221, 23.935], [2.186, 9.301, 20.205], [6.355, 7.942, 12.567], [9.914, 8.818, 19.572], [4.729, 0.47, 23.507], [9.982, 3.97, 23.513], [2.277, 0.669, 19.163], [4.74, 0.636, 18.934], [0.951, 7.47, 22.12], [6.202, 7.472, 22.123], [8.779, 0.303, 19.869], [4.729, 3.97, 23.508], [5.876, 5.72, 23.935], [5.127, 3.444, 18.375], [3.722, 7.968, 16.702], [4.546, 8.211, 18.834], [7.316, 2.222, 22.413], [3.434, 2.219, 23.877], [3.436, 5.722, 23.878], [0.629, 5.72, 23.933], [9.981, 7.47, 23.512], [10.336, 7.627, 14.21], [8.552, 7.275, 19.788], [3.478, 7.466, 21.922], [7.784, 2.002, 20.304], [2.114, 5.676, 20.292], [8.726, 3.969, 21.93], [7.317, 5.722, 22.415], [5.876, 9.223, 23.934], [6.137, 8.983, 14.456], [0.006, 2.14, 15.172], [4.863, 7.522, 15.061], [3.166, 3.964, 15.669], [9.625, 8.765, 12.667], [2.816, 0.132, 12.632], [6.253, 5.814, 15.779], [8.041, 4.949, 16.996], [2.835, 1.338, 14.268], [8.075, 3.995, 10.122], [5.432, 5.41, 13.651], [7.414, 3.917, 19.186], [2.27, 9.942, 17.5], [9.436, 1.492, 17.098], [9.498, 9.577, 16.649], [9.045, 1.369, 13.773], [9.859, 7.236, 17.05], [6.373, 8.13, 10.579], [8.2, 9.752, 13.828], [1.987, 7.469, 18.073], [3.911, 6.91, 13.078], [9.903, 5.816, 19.32]]}, "structure_after_r2SCAN": {"cell_angstrom": [10.5, 10.5, 29.0], "elements": "O O O Si O O Si O O Si Si Si O O Si Si O Si O Si O Si Si Si O O Si O Si O O O Si Si O O Si O O Si O O Si O O O O O O O O O O Si O Si Si O O Si O O O O O O O O Si O O O O Hf Hf O O O O O O O O Hf Hf O O Hf O O O Hf O O O O Hf Hf O O O O Hf O Hf O O O Hf O Hf Hf O O O O O Hf Hf Hf O O O Hf Hf O O Hf O Hf O O O Hf O Hf O O O O Hf O Hf O O O Po Po Ca O O O O Ca O Ca O Po O Po O O Ca O", "tags": "01101111001111000100001000001101110101111011110100001100111001111000101021211221222121121211111111222211122221221211122112212211122222112112221111111111111111111111", "positions_angstrom": [[9.99, 1.163, 5.262], [7.516, 4.414, 12.622], [9.975, 4.93, 11.66], [6.334, 0.602, 7.051], [10.343, 8.346, 9.217], [2.108, 7.304, 15.169], [8.668, 3.93, 11.591], [1.097, 8.842, 11.439], [8.33, 4.993, 7.754], [7.31, 4.896, 9.018], [10.47, 1.614, 9.132], [3.57, 7.68, 9.162], [5.955, 3.116, 14.317], [0.891, 2.687, 9.94], [10.016, 8.405, 7.642], [2.273, 7.023, 6.872], [2.165, 5.665, 5.974], [6.154, 1.715, 15.103], [5.89, 4.426, 8.338], [10.462, 2.546, 6.051], [2.137, 4.033, 8.043], [7.879, 7.685, 5.828], [4.839, 2.208, 10.783], [8.198, 4.75, 6.137], [9.816, 9.944, 7.141], [5.176, 10.099, 6.499], [4.969, 8.501, 6.721], [7.59, 0.715, 6.033], [4.506, 1.907, 17.808], [7.668, 9.978, 10.854], [8.616, 7.689, 7.266], [5.174, 3.418, 11.781], [1.062, 4.761, 11.997], [0.915, 6.474, 14.494], [2.608, 6.528, 8.397], [7.09, 6.317, 9.814], [9.007, 10.452, 5.816], [1.517, 6.013, 12.972], [3.641, 2.788, 9.803], [7.49, 0.706, 9.821], [4.127, 6.105, 17.207], [3.49, 7.952, 6.277], [8.449, 8.135, 16.538], [7.733, 1.703, 15.503], [8.914, 1.416, 9.501], [7.461, 7.78, 15.315], [8.546, 9.016, 5.065], [9.138, 2.444, 11.972], [6.987, 0.029, 8.416], [0.841, 7.789, 6.921], [8.214, 6.169, 5.294], [1.482, 3.083, 5.69], [4.243, 7.316, 10.577], [5.952, 4.102, 13.026], [6.249, 7.796, 5.983], [5.566, 3.624, 6.939], [2.22, 3.574, 9.594], [0.376, 5.116, 15.227], [0.772, 0.245, 9.465], [2.477, 4.132, 6.458], [10.492, 2.224, 7.633], [5.29, 9.35, 16.458], [6.273, 1.752, 10.141], [2.557, 8.943, 9.255], [2.882, 2.096, 17.65], [5.664, 2.043, 7.251], [4.088, 3.887, 6.311], [4.992, 8.235, 8.31], [1.068, 9.216, 9.888], [6.736, 4.058, 5.89], [2.028, 4.802, 10.672], [9.41, 3.754, 5.707], [3.241, 0.376, 21.746], [5.971, 9.545, 18.345], [1.828, 5.633, 22.231], [0.077, -0.117, 13.23], [0.136, 0.412, 18.636], [8.449, 2.134, 23.71], [8.451, 9.13, 23.711], [3.862, 9.248, 13.338], [0.713, 0.383, 21.945], [5.964, 3.884, 21.946], [0.392, 9.134, 23.757], [3.218, 4.383, 17.472], [9.745, 0.382, 23.338], [1.277, 4.418, 17.826], [4.281, 0.868, 11.489], [1.83, 9.132, 22.231], [1.384, 3.426, 12.836], [8.45, 5.634, 23.713], [1.533, 2.277, 20.034], [0.505, 4.04, 19.667], [7.44, 7.958, 17.848], [7.186, 9.171, 20.103], [7.052, 5.804, 20.116], [5.26, 1.665, 16.422], [2.847, 7.414, 19.652], [0.409, 8.87, 17.833], [8.493, 7.377, 21.753], [3.199, 9.13, 23.704], [8.493, 0.378, 21.754], [0.391, 2.134, 23.758], [9.753, 5.074, 17.123], [5.859, 0.473, 14.149], [1.7, 2.973, 14.707], [5.965, 0.385, 21.945], [3.24, 3.88, 21.747], [0.712, 3.883, 21.943], [4.493, 7.383, 23.332], [9.593, 3.31, 18.349], [7.081, 9.134, 22.238], [1.828, 2.134, 22.23], [7.536, 0.282, 18.053], [5.639, 2.133, 23.759], [1.983, 9.186, 20.004], [6.292, 7.915, 12.532], [9.712, 8.739, 19.428], [4.492, 0.382, 23.331], [9.745, 3.882, 23.337], [2.177, 0.588, 19.028], [4.572, 0.608, 18.786], [0.714, 7.382, 21.944], [5.966, 7.384, 21.947], [8.617, 0.214, 19.728], [4.493, 3.882, 23.332], [5.64, 5.632, 23.76], [4.93, 3.417, 18.269], [3.544, 7.998, 16.611], [4.389, 8.216, 18.695], [7.08, 2.134, 22.237], [3.198, 2.131, 23.701], [3.2, 5.634, 23.702], [0.393, 5.632, 23.757], [9.745, 7.382, 23.336], [10.176, 7.493, 14.131], [8.356, 7.183, 19.641], [3.242, 7.378, 21.746], [7.576, 1.898, 20.119], [1.935, 5.576, 20.095], [8.49, 3.881, 21.754], [7.08, 5.634, 22.239], [5.639, 9.135, 23.758], [5.997, 8.992, 14.433], [-0.05, 2.064, 15.141], [4.729, 7.505, 14.992], [3.091, 4.031, 15.588], [9.575, 8.71, 12.647], [2.73, 0.178, 12.651], [6.066, 5.771, 15.707], [7.873, 4.878, 16.841], [2.804, 1.417, 14.232], [8.035, 3.948, 10.091], [5.254, 5.414, 13.517], [7.248, 3.838, 19.074], [2.189, 9.818, 17.338], [9.329, 1.425, 17.029], [9.383, 9.488, 16.508], [9.008, 1.268, 13.765], [9.711, 7.14, 16.926], [6.324, 8.103, 10.58], [8.131, 9.704, 13.734], [1.837, 7.373, 17.929], [3.744, 6.937, 13.059], [9.704, 5.72, 19.181]]}, "run_times": ["melt and quench of 2 cells with the learned potential PET-MAD, 64 runs (164 atoms): 1,978 to 8,835 s each on 4 vCPUs (AMD EPYC, Intel Xeon).", "r²SCAN relaxation, 127 runs (164 atoms): 495 to 2,556 s each on 16 vCPUs (AMD EPYC, Intel Xeon).", "HSE06 single point, 4 runs (164 atoms): 1,406 to 2,789 s each on 16 vCPUs (Intel Xeon)."]}